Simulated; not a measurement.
{"formula": "Ag3(PO4)2", "space_group": "P2_1/c", "property": "refractive index and optical absorption", "method": {"name": "r²SCAN by independent particles, moved to HSE06's gap, without excitons, local fields, phonons or spin–orbit coupling", "program": "dft", "known_error": "We have no test on magnets, and in our tests on 54 other crystals with direct gaps over 1.2 eV, it missed the refractive index measured below the gap by 3% on average."}, "notes": ["The onsets share the error of HSE06's gap. We have no test on such magnets, and in our tests on 44 magnetic insulators of 3d metals HSE06 missed the measured gap by 0.7 eV on average.", "The remaining notes are on the crystal's structure and ground state.", "r²SCAN can choose the wrong magnetic order, or give one to a crystal that really has none."], "caution": "Some of these results are doubtful; see the notes after them.", "structure": {"cell": {"a": 5.083, "b": 9.978, "c": 8.27, "beta": 125.44}, "sites": [["Ag", "2a", 0, 0, 0], ["Ag", "4e", 0.2066, 0.1259, 0.6553], ["P", "4e", 0.3386, 0.6773, 0.3435], ["O", "4e", 0.0954, 0.5831, 0.1691], ["O", "4e", 0.2257, 0.6798, 0.8095], ["O", "4e", 0.3249, 0.1725, 0.1241], ["O", "4e", 0.3813, 0.6154, 0.5307]], "relaxed_in": "r²SCAN", "starting_structure": "a guess, made by putting other elements into another crystal's structure, and relaxing or resizing it with learned potentials"}, "values": {"refractive_index_at_long_wavelengths": 2.87, "electronic_permittivity": 8.22, "refractive_index_at_589_nm": 3.25, "refractive_index_at_589_nm_by_polarisation": {"along b": 3.35, "at 15° from a": 3.27, "at 21° from c": 3.17}, "birefringence_at_long_wavelengths": 0.768, "birefringence_at_589_nm": 0.188, "abbe_number": null, "onset_of_direct_absorption_at_1_per_μm_eV": 1.58, "onset_above_band_gap_eV": 0.04, "onset_of_direct_absorption_at_10_per_μm_eV": 1.6, "direct_absorption_at_589_nm_per_μm": 54, "efficiency_of_an_ideal_solar_cell_0.5_μm_thick_by_direct_absorption_percent": 29.8}, "ground_state": {"method": "r²SCAN", "program": "dft", "energy_above_hull_meV_per_atom": 21, "magnetic_order": "antiferromagnetic"}, "notes_on_the_results": {"notes": ["Every transition is moved up by 1.31 eV, which makes the least direct gap 1.58 eV, as in HSE06. The band gap in HSE06 is 1.54 eV, and without phonons nothing is absorbed between the two.", "The transition across r²SCAN's least direct gap is weak: its Kane energy 2|p|²/m is 0.20 eV, as a mean over polarisations. No transition at that point up to 3.0 eV higher has a mean Kane energy of 1 eV. But absorption is strong just above that gap, so the transition across the least direct gap doesn't describe the edge.", "The polarisations' onsets lie close together: their spread, from where one reaches 1 per μm to where all do, is 0.07 eV.", "Up to 9 eV, the mean ε₂, smoothed, has a peak of 16 at 2.1 eV.", "Light of 589 nm lies above the direct gap, so the index there is the real part of a complex one, which we haven't tested and which can change fast with the wavelength. The mean index doesn't rise from 656 nm to 486, where it is 3.70 and 1.87, so it has no Abbe number.", "Sunlight (AM1.5G) offers 27.6 mA/cm² above the band gap of 1.54 eV, of which a film 500 nm thick on a mirror, with no reflection at its front, absorbs 26.1. With only the radiative loss of a perfect absorber with that gap, a film's efficiency would be 29.8%. That is as uncertain as the absorption near the edge.", "The shift exceeds the gap that it corrects, so the strength of the absorption near the edge is uncertain. Where that absorption is strong, the index is uncertain too, even at long wavelengths. In a magnet one shift for all transitions is crude, and those within an ion's own shell, which colour many such crystals, are missing. Local fields, which are strong in a molecule or a molecular ion, would lower the index most along its bonds, and can halve the birefringence.", "The remaining notes are on the crystal's structure and ground state.", "Without a U, the gap in r²SCAN of a compound with moments on an open d shell can be several times too narrow."]}, "run_times": {"this_property": ["HSE06 single point with band energies (52 atoms, 12 k-points, bands at 7 k-points, spin-polarised): 3.0 min on 32 vCPUs (AMD EPYC).", "r²SCAN single point with independent-particle optics, 2 runs (52 atoms, 144 k-points, spin-polarised): 3.5 min (1 k-point for the optics, 59 empty bands) and 2.2 h (149 empty bands) on 16 vCPUs (AMD EPYC).", "Together these used 37 vCPU-hours."]}}